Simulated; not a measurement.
{"formula": "Ag3VSe3S", "space_group": "R3m", "property": "phonon spectrum", "method": {"name": "harmonic phonons by finite displacements in r²SCAN+rVV10", "program": "The DFT code for the forces and phonopy 4.13 for the interpolation, with our own scripts for the force constants and sums", "known_error": "In our tests of r²SCAN on insulators without moments, the highest optical frequency at Γ, without any longitudinal shift, was typically 1.3% from the measured one (91 crystals) and the entropy at 298 K 1.2% (62), with nine in ten within about 6 and 4%, but one soft polar mode was 30% too low."}, "notes": ["The force constants are from frozen waves at 4 distinct wavevectors, on a superlattice that is at least 12 Å across.", "The LO–TO splitting is from Born charges and ε∞ found by perturbation theory with r²SCAN.", "The optical frequencies at Γ are without the shift of the longitudinal modes.", "The sums over the modes are given whether or not the crystal survives to each temperature, and leave out anharmonicity and thermal expansion.", "An instability between the calculated wavevectors could be missed, as could a weak one to a uniform strain.", "The Debye temperature is that of a Debye spectrum with the same mean frequency, and can lie far from the usual one, which rests on the sound waves.", "The dispersion's lines are in the reciprocal axes of the conventional cell, and run from Γ up to the wave that doubles the primitive cell. A point with * is interpolated, which is least sure for the lowest branches, and can make a real mode imaginary. At ζ = 0 the longitudinal modes have their shift for that direction.", "Wavevectors q are in the reciprocal axes of the conventional cell.", "The remaining notes are on the crystal's structure and ground state.", "r²SCAN+rVV10 puts Cu's and Ag's filled d levels too high, so such a compound's gap is typically 0.6 to 1.1 eV too narrow, and can close."], "structure": {"cell": {"a": 8.378, "c": 10.852}, "sites": [["Ag", "9b", 0.1674, 0.8326, 0], ["V", "3a", 0, 0, 0.1655], ["Se", "9b", 0.1562, 0.8438, 0.2374], ["S", "3a", 0, 0, 0.9614]], "relaxed_in": "r²SCAN+rVV10", "starting_structure": "a calculated one from the Open Quantum Materials Database"}, "values": {"has_imaginary_modes": false, "highest_frequency_cm-1": 409, "optical_frequencies_at_gamma_cm-1": [28, 32, 32, 96, 96, 106, 126, 126, 126, 176, 179, 179, 191, 191, 199, 239, 270, 270, 314, 314, 396], "highest_longitudinal_frequency_at_gamma_cm-1": 405, "frequencies_at_zone_boundary_cm-1": {"q = (1/2, 0, 1/2)": [13, 14, 34, 37, 37, 59, 91, 96, 104, 125, 125, 133, 174, 175, 179, 190, 191, 198, 240, 272, 273, 315, 316, 399], "q = (0, 1/2, 1)": [14, 31, 36, 36, 57, 61, 74, 99, 106, 127, 131, 134, 172, 176, 179, 189, 192, 196, 243, 272, 275, 318, 319, 403], "q = (0, 0, 3/2)": [19, 19, 20, 59, 59, 66, 73, 73, 118, 132, 132, 138, 174, 176, 176, 192, 192, 194, 245, 275, 275, 322, 322, 409]}, "dispersion_cm-1": {"(ζ, 0, 0)": {"ζ = 0": [0, 0, 0, 28, 32, 32, 96, 98, 106, 126, 126, 127, 176, 179, 179, 191, 191, 199, 239, 270, 272, 314, 318, 396], "ζ = 3/8*": [18, 23, 30, 33, 35, 41, 94, 97, 104, 126, 128, 129, 175, 178, 178, 189, 191, 198, 239, 272, 272, 315, 317, 398], "ζ = 3/4*": [24, 28, 29, 44, 47, 61, 83, 88, 112, 128, 130, 134, 174, 175, 176, 191, 193, 196, 244, 273, 274, 319, 319, 404], "ζ = 9/8*": [22, 28, 28, 45, 53, 62, 79, 86, 114, 129, 130, 135, 174, 175, 176, 193, 193, 196, 245, 273, 274, 319, 320, 405], "ζ = 3/2": [14, 31, 36, 36, 57, 61, 74, 99, 106, 127, 131, 134, 172, 176, 179, 189, 192, 196, 243, 272, 275, 318, 319, 403]}, "(ζ, ζ, 0)": {"ζ = 0": [0, 0, 0, 28, 32, 32, 96, 98, 106, 126, 126, 127, 176, 179, 179, 191, 191, 199, 239, 270, 272, 314, 318, 396], "ζ = 1/6*": [11, 21, 29, 31, 32, 36, 95, 99, 104, 126, 127, 128, 175, 178, 179, 190, 191, 198, 239, 271, 272, 315, 317, 397], "ζ = 1/4*": [18, 26, 33, 34, 37, 44, 91, 99, 103, 126, 129, 129, 174, 177, 179, 189, 191, 198, 239, 272, 273, 315, 317, 398], "ζ = 1/3*": [23, 24, 34, 36, 47, 52, 85, 99, 104, 126, 130, 131, 173, 177, 179, 189, 191, 197, 241, 272, 274, 317, 317, 400], "ζ = 1/2": [14, 31, 36, 36, 57, 61, 74, 99, 106, 127, 131, 134, 172, 176, 179, 189, 192, 196, 243, 272, 275, 318, 319, 403]}, "(0, 0, ζ)": {"ζ = 0": [0, 0, 0, 28, 32, 32, 96, 96, 107, 126, 126, 128, 176, 179, 179, 191, 191, 199, 239, 270, 270, 314, 314, 405], "ζ = 3/8*": [19, 19, 28, 33, 35, 35, 94, 94, 108, 126, 126, 130, 176, 176, 176, 192, 192, 199, 242, 271, 271, 315, 315, 404], "ζ = 3/4*": [27, 28, 28, 43, 43, 55, 88, 88, 111, 128, 128, 133, 175, 175, 175, 194, 194, 197, 245, 273, 273, 318, 318, 404], "ζ = 9/8*": [23, 24, 24, 53, 53, 64, 79, 79, 116, 131, 131, 136, 174, 175, 175, 193, 193, 195, 246, 274, 274, 321, 321, 407], "ζ = 3/2": [19, 19, 20, 59, 59, 66, 73, 73, 118, 132, 132, 138, 174, 176, 176, 192, 192, 194, 245, 275, 275, 322, 322, 409]}}, "density_of_states": {"bin_width_cm-1": 25, "percent_of_modes": [6, 15, 5, 8, 4, 12, 4, 21, 0, 4, 8, 0, 8, 0, 0, 1, 3]}, "mean_frequency_cm-1": 159, "mean_frequency_by_element_cm-1": {"Ag": 91, "V": 270, "Se": 154, "S": 268}, "debye_temperature_of_the_mean_frequency_K": 305, "widest_gap_cm-1": 74, "branch_groups": [{"branches": 6, "range_cm-1": [0, 66], "kinetic_energy_percent": {"Ag": 66, "Se": 28}}, {"branches": 3, "range_cm-1": [73, 118], "kinetic_energy_percent": {"Ag": 79, "Se": 19}}, {"branches": 3, "range_cm-1": [125, 138], "kinetic_energy_percent": {"Ag": 39, "Se": 37, "V": 18}}, {"branches": 3, "range_cm-1": [172, 179], "kinetic_energy_percent": {"Se": 75, "Ag": 25}}, {"branches": 3, "range_cm-1": [189, 199], "kinetic_energy_percent": {"Se": 80, "Ag": 17}}, {"branches": 1, "range_cm-1": [239, 246], "kinetic_energy_percent": {"Se": 51, "S": 24, "V": 21}}, {"branches": 2, "range_cm-1": [270, 275], "kinetic_energy_percent": {"S": 69, "Se": 12, "V": 11}}, {"branches": 2, "range_cm-1": [314, 322], "kinetic_energy_percent": {"V": 67, "S": 18, "Se": 13}}, {"branches": 1, "range_cm-1": [396, 409], "kinetic_energy_percent": {"S": 52, "V": 47}}], "zero_point_energy_meV_per_atom": 29.6, "vibrational_free_energy_meV_per_atom": {"50 K": 28, "100 K": 21, "200 K": -4, "298 K": -40, "600 K": -193, "1000 K": -455}, "vibrational_entropy_J_per_K_mol_atoms": {"50 K": 8.3, "100 K": 17.2, "200 K": 30.6, "298 K": 39.6, "600 K": 56.4, "1000 K": 69.0}, "isochoric_heat_capacity_J_per_K_mol_atoms": {"50 K": 9.5, "100 K": 16.3, "200 K": 21.7, "298 K": 23.4, "600 K": 24.5, "1000 K": 24.8}, "isochoric_specific_heat_at_298_K_J_per_g_K": 0.29, "mean_on_site_force_constant_N_per_m": {"Ag": 77, "V": 250, "Se": 134, "S": 153}, "rms_displacement_along_one_axis_at_298_K_Å": {"Ag": 0.199, "V": 0.124, "Se": 0.162, "S": 0.157}, "rms_displacement_along_one_axis_at_0_K_Å": {"Ag": 0.055, "V": 0.044, "Se": 0.049, "S": 0.055}, "rms_displacement_by_axis_at_298_K_Å": {"Ag": {"c": 0.197, "perpendicular to c": 0.2}, "V": {"c": 0.122, "perpendicular to c": 0.125}, "Se": {"c": 0.166, "perpendicular to c": 0.161}, "S": {"c": 0.136, "perpendicular to c": 0.167}}}, "ground_state": {"method": "r²SCAN+rVV10", "program": "dft", "energy_above_hull_meV_per_atom": 92, "magnetic_order": "none"}, "notes_on_the_results": {"notes": ["The zone's boundary is listed only where a wave doubles the cell. The softest mode there has 57% of its kinetic energy on Ag and 31% on Se, and moves the atoms mostly perpendicular to c. Ag moves furthest."]}, "run_times": {"this_property": ["r²SCAN+rVV10 single point (8 atoms, 256 k-points): 24 s on 4 vCPUs (AMD EPYC).", "r²SCAN+rVV10 single point, 46 runs: from 17 s (8 atoms, 256 k-points) to 49 s (16 atoms, 128 k-points) on 16 vCPUs (AMD EPYC), summing to 26 min.", "r²SCAN DFPT permittivity and Born charges with their ground state (8 atoms, 108 k-points, further k-points of its own for the field's response): 18 s on 16 vCPUs (AMD EPYC).", "phonopy, phonon spectrum and thermal properties from given force constants (8 atoms): 2 s on 4 vCPUs (AMD EPYC).", "phonopy, phonon density of states from given force constants (8 atoms): 2 s on 4 vCPUs (AMD EPYC).", "phonopy, phonon dispersion from given force constants (8 atoms): 2 s on 4 vCPUs (AMD EPYC).", "Together these used 7.0 vCPU-hours."]}}